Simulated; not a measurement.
{"step": "MoCp(CO)2* → Mo(CO)2* + (Cp)*", "abbreviations": {"Cp": "cyclopentadienyl, C5H5"}, "face": "Mo(111)", "about": "Part of a network of reactions for the thermal atomic layer deposition of Mo on itself. The slab was cut from the crystal at rev-vdW-DF2's lattice (a = 3.149 Å), and is 9.7 Å thick, with its lowest 50% of atoms held. In rev-vdW-DF2 its surface energy is 8% above that of the lowest face that was tried, (110). In rev-vdW-DF2's tests of this slab with Cl, CO and an adatom, a finer k-mesh than the energies' moved an energy of adsorption by up to 0.03 eV (1.5%), a wider cell (where the site was the same) by 0.010 eV (0.6%), and more held layers by 0.06 eV (3.7%), where the percentages are of those energies' mean size.", "method": "Plane-wave PAW DFT in our DFT code. rev-vdW-DF2 made the structures and vibrations, from starts that learned potentials proposed, and r²SCAN+rVV10, optB88-vdW and RPBE are single points on those structures. optB88-vdW is close kin to rev-vdW-DF2, so their agreement shows little, and RPBE has no dispersion, so it binds large fragments too weakly. A star marks what is adsorbed. Each fragment is alone in its cell on a clean face, where a film that grows is crowded and rough. Energies are electronic, with no zero-point energy unless they say so. The slab is Mo108, with its lowest 54 atoms held, in a cell of 1.55 nm² by 27.5 Å, with a dipole correction. Its k-mesh is 2×2 shifted for structures and 2×2 shifted for energies, which are extrapolated from a Gaussian smearing of 0.2 eV. Each energy had a search for lower electronic states. rev-vdW-DF2's also tested for a magnet, and the other methods have spin only where it found one. Wavenumbers are with the slab held still, so by the reduced mass the stretch of a bond to one of its atoms is too low, by up to about half where that atom is much the lighter. Reactants and products are each at their lowest found, and apart, from runs that aren't among those timed here. Atoms count as bonded within 1.22 times the sum of their covalent radii plus 0.1 Å, and hollows of different stacking aren't told apart.", "search": "The learned potential PET-MAD began 64 scans, and refined the lowest, which it also tried at 24 other places. Another learned potential climbed from 32 copies of the lowest tops. DFT tried 2 of the lowest paths, and a lower one may exist. Moves between sites and conformers are taken to be faster than the step. One calculator jumped between all these structures, which is the likely cause of any warning on its trajectory's energy.", "known_errors": ["Against 15 barriers of small molecules on Ru, Rh, Ir and NiAl, derived from measurements (three are those of functionals that match molecular beams, one of them RPBE), the mean absolute error was 0.41 eV (46% of the mean size) in rev-vdW-DF2, 0.50 (55%) in r²SCAN+rVV10, 0.35 (39%) in optB88-vdW and 0.16 (18%) in RPBE. On average rev-vdW-DF2 put the 7 from the gas 0.56 eV (77%) too low, the 5 splittings on the surface 0.29 eV (31%) too low and the 3 recombinations 0.28 eV (22%) too high. In rev-vdW-DF2, 29 differences between them of over 0.2 eV (0.87 on average) were 58% off, and 86% had the right sign. So rev-vdW-DF2 missed our pass mark (0.2 eV and 25%, with differences under 50% off and 85% right in sign). RPBE met it. Trends between faces are barely tested. No measured case had a halogen, a precursor or a large ligand, or was on Mo or a silicide.", "In all 26 whole reactions that were checked against tabulated enthalpies (of metal halides, carbonyls and RuO₄), all four methods put the way from the gaseous precursor to the film too far uphill, by a mean 1.6 to 1.9 eV a molecule (47% to 57% of the mean size). Their spread doesn't show this error, and how it's shared among the steps is unknown.", "A random 162 steps were searched again on PET-MAD alone, about three times as hard and from another seed. In rev-vdW-DF2 its top was over 0.1 eV lower (about 14% of a typical barrier) in 24, and that much higher in 11. Only 10 of the lower ones were converged saddles that lead to the products, and those were at most 0.5 eV lower.", "As a test of the program alone, VASP made r²SCAN+rVV10 single points on the same structures for 1099 steps of smaller fragments without spin. Its barriers differed from our DFT code's by a mean 0.004 eV (0.6% of their mean size), and by at most 0.03."], "outcome": "The top is a saddle that was converged on DFT's forces, with a negative curvature along its mode. DFT relaxations from its two sides gave the structures before and after it. Those could stop at 0.05 eV/Å, so either may be a shelf and no true minimum. It's the highest point of a path of several stages, not all of which DFT followed. The reactants are still whole on both sides of this saddle, so it only changes how they're bound. ", "reaction_energy_eV": {"rev-vdW-DF2": 0.02, "r²SCAN+rVV10": 0.07, "optB88-vdW": -0.1, "RPBE": -0.33, "range": "0.40 eV, 308% of their mean size (0.17 eV without RPBE)", "signs": "differ"}, "in_rev-vdW-DF2": {"apart": {"MoCp(CO)2*": "Mo to 7 Mo; C to 1 Mo (×2); C to 2 Mo (×4); O to 2 Mo (×2)", "Mo(CO)2*": "Mo to 4 Mo; C to 2 Mo; O to 1 Mo (×2); C to 4 Mo", "(Cp)*": "C to 1 Mo (×5)"}, "along_the_path": {"before": {"eV_against_the_top_on_the_structures_mesh": -0.41, "parting_Mo1–C4_Å": 2.34, "bonded": "Mo to 4 Mo; C to 4 Mo; O to 1 Mo (×2); C to 3 Mo"}, "top": {"eV_against_the_top_on_the_structures_mesh": 0.0, "parting_Mo1–C4_Å": 2.29, "bonded": "Mo to 4 Mo; C to 1 Mo; C to 4 Mo; O to 1 Mo (×2); C to 3 Mo"}, "after": {"eV_against_the_top_on_the_structures_mesh": -0.82, "parting_Mo1–C4_Å": 2.74, "bonded": "Mo to 4 Mo; C to 1 Mo (×4); C to 2 Mo (×2); C to 4 Mo; O to 1 Mo (×2)"}}, "at_the_top": {"bonds_to_the_slab_Å": {"Mo1–Mo(s)": [2.56, 2.69, 2.76, 3.08], "C10–Mo(s)": [2.57], "C12–Mo(s)": [2.08, 2.25, 2.25, 2.29], "O13–Mo(s)": [2.13], "C14–Mo(s)": [2.14, 2.35, 2.48], "O15–Mo(s)": [2.08]}, "own_bonds_Å": {"Mo1–C2": 2.6, "Mo1–C4": 2.29, "C2–C4": 1.44, "Mo1–C6": 2.51, "C4–C6": 1.43, "C6–C8": 1.42, "C2–C10": 1.43, "C8–C10": 1.42, "Mo1–C12": 2.17, "Mo1–O13": 2.29, "C12–O13": 1.36, "Mo1–C14": 2.11, "C14–O15": 1.3}, "bader_charge_e": -2.04, "bader_charges_e": {"Mo1": 0.9, "C2": -0.15, "C4": -0.17, "C6": -0.13, "C8": -0.03, "C10": -0.16, "C12": -0.38, "O13": -1.07, "C14": -0.03, "O15": -1.11}, "work_function_eV": {"clean": 4.27, "with_it": 4.21}, "d_band_centre_of_the_bonded_atoms_when_clean_eV": -0.15, "largest_move_of_a_slab_atom_Å": 0.2, "structure_Å": "Mo1 0.00 0.00 1.48; C2 -2.18 0.93 2.55; H3 -3.14 0.69 2.12; C4 -1.36 0.03 3.32; H5 -1.66 -0.98 3.60; C6 -0.27 0.78 3.85; H7 0.51 0.40 4.50; C8 -0.44 2.13 3.45; H9 0.26 2.94 3.65; C10 -1.63 2.25 2.69; H11 -2.11 3.18 2.37; C12 0.90 1.77 0.59; O13 1.69 1.54 1.68; C14 -1.28 -1.63 1.10; O15 -2.21 -2.28 1.73; Mo(s) 0.85 0.64 -1.40; Mo(s) -1.47 -0.62 -0.78; Mo(s) 0.84 -2.02 0.16; Mo(s) -1.30 1.95 0.15; Mo(s) 0.82 3.38 -0.73; Mo(s) 3.09 1.82 0.09; Mo(s) -3.52 -2.04 0.13"}}, "notes": ["Whatever has over nine atoms other than H is in a wider cell than the rest. Each energy is taken against its own cell's clean slab."], "run_times": ["a search for a fragment's poses with the learned potential PET-MAD (123 atoms): 939 s on 16 vCPUs (AMD EPYC).", "a search for a step's saddles with the learned potential PET-MAD (123 atoms): 4,859 s on 16 vCPUs (AMD EPYC).", "rev-vdW-DF2 search for a saddle and its ends in our DFT code, with the learned potential PET-MAD choosing the steps (123 atoms): 6,555 s on 16 vCPUs (AMD EPYC).", "rev-vdW-DF2 relaxation of a slab in our DFT code (108 atoms): 110 s on 16 vCPUs (AMD EPYC).", "rev-vdW-DF2 single point on a slab in our DFT code, with a search for lower electronic states, 3 runs (108 to 123 atoms): 54 to 1,083 s each on 16 vCPUs (AMD EPYC, Intel Xeon).", "r²SCAN+rVV10 single point on a slab in our DFT code, with a search for lower electronic states, 2 runs (108 to 123 atoms): 323 to 330 s each on 16 vCPUs (AMD EPYC, Intel Xeon).", "optB88-vdW single point on a slab in our DFT code, with a search for lower electronic states, 2 runs (108 to 123 atoms): 64 to 181 s each on 16 vCPUs (AMD EPYC, Intel Xeon).", "RPBE single point on a slab in our DFT code, with a search for lower electronic states, 2 runs (108 to 123 atoms): 70 to 126 s each on 16 vCPUs (AMD EPYC).", "searches for saddles and their ends with a learned potential, and not DFT (123 atoms): 47 s on one shared H100.", "rev-vdW-DF2 force constants of an adsorbate by finite differences in our DFT code, 3 runs (123 atoms): 2,022 to 3,184 s each on 16 vCPUs (AMD EPYC, Intel Xeon)."]}